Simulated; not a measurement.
{"formula": "MnPd3Ge2", "space_group": "Pnma", "property": "Bader charges", "method": {"name": "r²SCAN, with Bader's analysis of the density", "program": "our DFT code", "known_error": "In our tests on over 100 crystals, our DFT code's and VASP's mean charges of an element differed by 0.01 e in the median, and by about 0.3 e at most, in perchlorates, where our DFT code's match a calculation with all the electrons."}, "notes": ["Sites are numbered by element in the order of the structure's list, and are given only where an element's atoms differ by 0.05 e or more.", "A Bader charge is not an oxidation state: in a salt it's usually smaller, and in an alloy it also counts how the atoms share the space.", "Our own script averages the atoms' charges, and gives any maximum of the density on a bond between two like atoms of a non-metal or metalloid to those atoms.", "Electrons between the atoms, as in an electride, count as an atom's unless the density has a maximum there.", "The remaining notes are on the crystal's structure and ground state.", "r²SCAN can give a metal moments that are too large, or that the real one lacks, and can choose the wrong order."], "caution": "The crystal's structure or ground state is in some doubt; see the notes after the results.", "values": {"mean_charges_e": {"Mn": 0.87, "Pd": -0.38, "Ge": 0.14}, "charges_of_unlike_sites_e": {"Pd1": -0.42, "Pd2": -0.22, "Pd3": -0.51, "Ge1": 0.38, "Ge2": -0.1}, "mean_basin_volumes_Å3": {"Mn": 11.3, "Pd": 16.7, "Ge": 14.4}}, "structure": {"cell": {"a": 6.896, "b": 3.18, "c": 16.473}, "sites": [["Mn", "4c", 0.0117, 0.25, 0.2098], ["Pd", "4c", 0.036, 0.25, 0.9253], ["Pd", "4c", 0.1025, 0.25, 0.4346], ["Pd", "4c", 0.1726, 0.25, 0.6706], ["Ge", "4c", 0.2452, 0.25, 0.0504], ["Ge", "4c", 0.3017, 0.25, 0.8168]], "relaxed_in": "r²SCAN", "starting_structure": "a calculated one from the Materials Project"}, "ground_state": {"method": "r²SCAN", "program": "our DFT code", "energy_above_hull_meV_per_atom": 0, "magnetic_order": "ferromagnetic", "kind_of_order_is_decided_in_this_method": false}, "notes_on_the_results": {"notes": ["The remaining notes are on the crystal's structure and ground state.", "The magnetic order is undecided, since the lowest states are too close to rank with confidence."]}, "run_times": {"this_property": ["Our DFT code, r²SCAN single point with Bader charges (24 atoms, 288 k-points, spin-polarised): 2.2 min on 16 vCPUs (AMD EPYC)."]}}